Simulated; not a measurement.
{"material": "Ge/In₀.₀₆₂₅Al₀.₂₅Ga₀.₆₈₇₅As on Ge(110)", "family": "junctions between semiconductors of different families", "design": {"substrate": "Ge", "face": "110", "first": "Ge", "second": "In0.0625Al0.25Ga0.6875As"}, "junction": "Ge/In₀.₀₆₂₅Al₀.₂₅Ga₀.₆₈₇₅As on Ge(110)", "substrate": "Ge", "face": "110", "method": "VASP. Each layer is strained to the substrate's lattice and relaxed in r²SCAN+rVV10. Its band edges are HSE06's, plus the shift that spin–orbit coupling gives the valence edge in r²SCAN. A superlattice of the two, relaxed in r²SCAN, lines them up. An alloy's conduction edge is the centre of its lowest unfolded valley. Its valence edge comes from the centre of its cell's three top levels, split again by the standard three-band formula, with its parents' calculated splitting under this strain and the cell's own strength of spin–orbit coupling.", "check_against_measurements": {"summary": "Against 14 measured junctions between families, the barrier for holes missed by 0.38 eV on average and by up to 0.75. Ten have germanium or its tin alloy as one side, six of them from one laboratory, and all ten steps came out too large in size. Only two join a III–V to a II–VI, and both came out about 0.2 eV too small. The other two, with silicon and copper chloride, came out 0.6 eV too small, and silicon-rich layers were left out of these rules after that was seen. Ten were measured on (001), where the offset depends on the interface's make-up, and all were calculated on (110). Barriers for electrons missed by 0.34 on average, their changes were no better than predicting none, and the gaps weren't scored.", "properties": {"barrier for holes": {"bar": "missed, with values 0.38 eV off on average against a bar of 0.34, though its error in a change is 0.17 where predicting no change has 0.49", "least_change_taken_as_resolved": "0.65 eV"}}, "failed": {"barrier for electrons": "an error in a change of 0.34 eV, against a bar of 0.17 and 0.33 for predicting no change"}}, "limits": "The atoms are at rest and the interfaces abrupt. Each layer is taken as coherent and uniform, whether or not it could be grown so. This method's gaps are mostly too small, by up to about 0.3 eV in cubic III–V compounds, 0.5 in cubic II–VI ones and 0.9 in ZnO, so it can close a narrow gap that is really open. Real interfaces between families mix and dope each other, which is left out. Against the centre of the top levels in cells of 256 atoms, in r²SCAN without spin–orbit coupling, an alloy's valence edge was mostly within 0.04 eV, but up to 0.12 too low in alloys of very unlike anions, whose highest, partly localised level lay up to 0.18 above it. The small cell also mixes the valleys, so the conduction edge can lie 0.3 eV above the cell's lowest level, and is then uncertain by about 0.1.", "definition": "A barrier is the step in energy that a carrier meets in passing from the first layer into the second, as the mean of the superlattice's two interfaces. For electrons it is the second layer's conduction edge less the first's, and for holes the first layer's valence edge less the second's.", "barriers_eV": {"HSE06": {"electrons": 0.14, "holes": 0.704}, "HSE06 with spin–orbit coupling": {"electrons": 0.14, "holes": 0.701}}, "alignment_as_calculated": "of type I, with both carriers in the first layer, though its smaller barrier is near enough to zero for the method's error to change the type", "first_layer": {"material": "Ge", "cell": "four atoms", "unstrained_a_by_Vegards_law_A": 5.65, "mean_strain_in_plane_percent": 0.0, "strain_along_growth_axis_percent": -0.0, "mean_tensile_stress_in_plane_GPa": -0.1, "mean_bond_lengths_A": {"Ge–Ge": 2.447}, "band_gap_eV": {"HSE06": 0.812, "HSE06 with spin–orbit coupling": 0.716}, "HSE06_valleys_above_conduction_edge_eV": {"L": [-0.0, -0.0, 0.0, 0.0], "Γ": [0.09], "Δ": [0.24, 0.24, 0.24], "X": [0.44, 0.44, 0.44]}, "r2SCAN_splitting_of_top_two_valence_bands_eV": 0.0, "structure_before_relaxing": {"cell_A": [[3.995, 0.0, 0.0], [0.0, 5.65, 0.0], [0.0, 0.0, 3.995]], "symbols": ["Ge", "Ge", "Ge", "Ge"], "positions_A": [[0.0, 0.0, 0.999], [0.0, 1.412, 2.996], [1.998, 2.825, 2.996], [1.998, 4.238, 0.999]]}, "structure_after_relaxing": {"cell_A": [[3.995, 0.0, 0.0], [0.0, 5.65, 0.0], [0.0, 0.0, 3.995]], "symbols": ["Ge", "Ge", "Ge", "Ge"], "positions_A": [[0.0, 0.0, 0.999], [0.0, 1.412, 2.996], [1.998, 2.825, 2.996], [1.998, 4.238, 0.999]]}}, "second_layer": {"material": "In0.0625Al0.25Ga0.6875As", "cell": "one special quasirandom structure of 32 atoms", "unstrained_a_by_Vegards_law_A": 5.682, "mean_strain_in_plane_percent": -0.56, "strain_along_growth_axis_percent": 0.33, "mean_tensile_stress_in_plane_GPa": -0.9, "mean_bond_lengths_A": {"Al–As": 2.447, "Ga–As": 2.446, "In–As": 2.578}, "band_gap_eV": {"HSE06": 1.655, "HSE06 with spin–orbit coupling": 1.557}, "HSE06_valleys_above_conduction_edge_eV": {"Γ": [0.0], "L": [0.36, 0.36, 0.22, 0.24], "X": [0.37, 0.38, 0.29], "Δ": [0.38, 0.38, 0.33]}, "splitting_of_top_two_valence_bands_from_its_parents_under_this_strain_eV": 0.044, "small_cells_own_highest_level_above_the_valence_edge_eV": -0.001, "structure_before_relaxing": {"cell_A": [[7.99, 0.0, 0.0], [0.0, 11.3, 0.0], [0.0, 0.0, 8.063]], "symbols": ["Al", "As", "Ga", "As", "In", "As", "Ga", "As", "Al", "As", "Ga", "As", "Al", "As", "Ga", "As", "Ga", "As", "Ga", "As", "Ga", "As", "Ga", "As", "Ga", "As", "Al", "As", "Ga", "As", "Ga", "As"], "positions_A": [[0.0, 0.0, 1.008], [0.0, 1.412, 3.024], [1.998, 2.825, 3.024], [1.998, 4.238, 1.008], [0.0, 0.0, 5.039], [0.0, 1.412, 7.055], [1.998, 2.825, 7.055], [1.998, 4.238, 5.039], [0.0, 5.65, 1.008], [0.0, 7.062, 3.024], [1.998, 8.475, 3.024], [1.998, 9.888, 1.008], [0.0, 5.65, 5.039], [0.0, 7.062, 7.055], [1.998, 8.475, 7.055], [1.998, 9.888, 5.039], [3.995, 0.0, 1.008], [3.995, 1.412, 3.024], [5.993, 2.825, 3.024], [5.993, 4.238, 1.008], [3.995, 0.0, 5.039], [3.995, 1.412, 7.055], [5.993, 2.825, 7.055], [5.993, 4.238, 5.039], [3.995, 5.65, 1.008], [3.995, 7.062, 3.024], [5.993, 8.475, 3.024], [5.993, 9.888, 1.008], [3.995, 5.65, 5.039], [3.995, 7.062, 7.055], [5.993, 8.475, 7.055], [5.993, 9.888, 5.039]]}, "structure_after_relaxing": {"cell_A": [[7.99, 0.0, 0.0], [0.0, 11.3, 0.0], [0.0, 0.0, 8.062]], "symbols": ["Al", "As", "Ga", "As", "In", "As", "Ga", "As", "Al", "As", "Ga", "As", "Al", "As", "Ga", "As", "Ga", "As", "Ga", "As", "Ga", "As", "Ga", "As", "Ga", "As", "Al", "As", "Ga", "As", "Ga", "As"], "positions_A": [[-0.001, 0.01, 1.005], [-0.0, 1.493, 2.928], [2.019, 2.852, 3.009], [2.008, 4.258, 1.006], [-0.003, 0.011, 5.04], [0.0, 1.496, 7.148], [2.019, 2.853, 7.068], [1.997, 4.235, 5.039], [0.002, 5.66, 1.009], [-0.001, 7.058, 3.023], [2.017, 8.452, 3.006], [1.996, 9.885, 1.008], [0.002, 5.657, 5.038], [0.001, 7.056, 7.055], [2.015, 8.453, 7.072], [2.085, 9.802, 5.039], [3.995, 0.001, 1.006], [3.995, 1.404, 3.024], [5.971, 2.853, 3.009], [5.982, 4.26, 1.008], [3.994, -0.002, 5.042], [3.994, 1.407, 7.054], [5.971, 2.854, 7.068], [5.994, 4.237, 5.038], [3.993, 5.649, 1.009], [3.999, 7.033, 3.011], [5.978, 8.456, 3.007], [5.995, 9.886, 1.009], [3.994, 5.645, 5.039], [3.996, 7.032, 7.067], [5.977, 8.455, 7.073], [5.9, 9.799, 5.039]]}}, "superlattice_before_relaxing": {"cell_A": [[7.99, 0.0, 0.0], [0.0, 11.3, 0.0], [0.0, 0.0, 32.105]], "symbols": ["Ge", "Ge", "Ge", "Ge", "Ge", "Ge", "Ge", "Ge", "Ge", "Ge", "Ge", "Ge", "Ge", "Ge", "Ge", "Ge", "Ge", "Ge", "Ge", "Ge", "Ge", "Ge", "Ge", "Ge", "Ge", "Ge", "Ge", "Ge", "Ge", "Ge", "Ge", "Ge", "Ge", "Ge", "Ge", "Ge", "Ge", "Ge", "Ge", "Ge", "Ge", "Ge", "Ge", "Ge", "Ge", "Ge", "Ge", "Ge", "Ge", "Ge", "Ge", "Ge", "Ge", "Ge", "Ge", "Ge", "Ge", "Ge", "Ge", "Ge", "Ge", "Ge", "Ge", "Ge", "Al", "As", "Ga", "As", "In", "As", "Ga", "As", "Al", "As", "Ga", "As", "Al", "As", "Ga", "As", "Ga", "As", "Ga", "As", "Ga", "As", "Ga", "As", "Ga", "As", "Al", "As", "Ga", "As", "Ga", "As", "Al", "As", "Ga", "As", "In", "As", "Ga", "As", "Al", "As", "Ga", "As", "Al", "As", "Ga", "As", "Ga", "As", "Ga", "As", "Ga", "As", "Ga", "As", "Ga", "As", "Al", "As", "Ga", "As", "Ga", "As"], "positions_A": [[7.99, 0.0, 0.999], [7.99, 1.412, 2.996], [1.998, 2.825, 2.996], [1.998, 4.238, 0.999], [7.99, 0.0, 4.994], [7.99, 1.412, 6.992], [1.998, 2.825, 6.992], [1.998, 4.238, 4.994], [7.99, 0.0, 8.989], [7.99, 1.412, 10.987], [1.998, 2.825, 10.987], [1.998, 4.238, 8.989], [7.99, 0.0, 12.984], [7.99, 1.412, 14.982], [1.998, 2.825, 14.982], [1.998, 4.238, 12.984], [7.99, 5.65, 0.999], [7.99, 7.062, 2.996], [1.998, 8.475, 2.996], [1.998, 9.888, 0.999], [7.99, 5.65, 4.994], [7.99, 7.062, 6.992], [1.998, 8.475, 6.992], [1.998, 9.888, 4.994], [7.99, 5.65, 8.989], [7.99, 7.062, 10.987], [1.998, 8.475, 10.987], [1.998, 9.888, 8.989], [7.99, 5.65, 12.984], [7.99, 7.062, 14.982], [1.998, 8.475, 14.982], [1.998, 9.888, 12.984], [3.995, 0.0, 0.999], [3.995, 1.412, 2.996], [5.993, 2.825, 2.996], [5.993, 4.238, 0.999], [3.995, 0.0, 4.994], [3.995, 1.412, 6.992], [5.993, 2.825, 6.992], [5.993, 4.238, 4.994], [3.995, 0.0, 8.989], [3.995, 1.412, 10.987], [5.993, 2.825, 10.987], [5.993, 4.238, 8.989], [3.995, 0.0, 12.984], [3.995, 1.412, 14.982], [5.993, 2.825, 14.982], [5.993, 4.238, 12.984], [3.995, 5.65, 0.999], [3.995, 7.062, 2.996], [5.993, 8.475, 2.996], [5.993, 9.888, 0.999], [3.995, 5.65, 4.994], [3.995, 7.062, 6.992], [5.993, 8.475, 6.992], [5.993, 9.888, 4.994], [3.995, 5.65, 8.989], [3.995, 7.062, 10.987], [5.993, 8.475, 10.987], [5.993, 9.888, 8.989], [3.995, 5.65, 12.984], [3.995, 7.062, 14.982], [5.993, 8.475, 14.982], [5.993, 9.888, 12.984], [7.99, 0.01, 16.985], [7.99, 1.493, 18.909], [2.019, 2.852, 18.989], [2.008, 4.258, 16.987], [7.988, 0.011, 21.02], [0.0, 1.496, 23.128], [2.019, 2.853, 23.049], [1.997, 4.235, 21.02], [0.002, 5.66, 16.989], [7.99, 7.058, 19.003], [2.017, 8.452, 18.987], [1.996, 9.885, 16.988], [0.002, 5.657, 21.018], [0.001, 7.056, 23.035], [2.015, 8.453, 23.053], [2.085, 9.802, 21.02], [3.995, 0.001, 16.986], [3.995, 1.404, 19.005], [5.971, 2.853, 18.989], [5.982, 4.26, 16.988], [3.994, 11.298, 21.023], [3.994, 1.407, 23.035], [5.971, 2.854, 23.049], [5.994, 4.237, 21.019], [3.993, 5.649, 16.989], [3.999, 7.033, 18.992], [5.978, 8.456, 18.988], [5.995, 9.886, 16.99], [3.994, 5.645, 21.019], [3.996, 7.032, 23.048], [5.977, 8.455, 23.053], [5.9, 9.799, 21.02], [7.99, 0.01, 25.048], [7.99, 1.493, 26.971], [2.019, 2.852, 27.051], [2.008, 4.258, 25.049], [7.988, 0.011, 29.082], [0.0, 1.496, 31.19], [2.019, 2.853, 31.111], [1.997, 4.235, 29.082], [0.002, 5.66, 25.051], [7.99, 7.058, 27.066], [2.017, 8.452, 27.049], [1.996, 9.885, 25.05], [0.002, 5.657, 29.08], [0.001, 7.056, 31.097], [2.015, 8.453, 31.115], [2.085, 9.802, 29.082], [3.995, 0.001, 25.048], [3.995, 1.404, 27.067], [5.971, 2.853, 27.051], [5.982, 4.26, 25.05], [3.994, 11.298, 29.085], [3.994, 1.407, 31.097], [5.971, 2.854, 31.111], [5.994, 4.237, 29.081], [3.993, 5.649, 25.051], [3.999, 7.033, 27.054], [5.978, 8.456, 27.05], [5.995, 9.886, 25.052], [3.994, 5.645, 29.081], [3.996, 7.032, 31.11], [5.977, 8.455, 31.116], [5.9, 9.799, 29.082]]}, "superlattice_after_relaxing": {"cell_A": [[7.99, 0.0, 0.0], [0.0, 11.3, 0.0], [0.0, 0.0, 32.105]], "symbols": ["Ge", "Ge", "Ge", "Ge", "Ge", "Ge", "Ge", "Ge", "Ge", "Ge", "Ge", "Ge", "Ge", "Ge", "Ge", "Ge", "Ge", "Ge", "Ge", "Ge", "Ge", "Ge", "Ge", "Ge", "Ge", "Ge", "Ge", "Ge", "Ge", "Ge", "Ge", "Ge", "Ge", "Ge", "Ge", "Ge", "Ge", "Ge", "Ge", "Ge", "Ge", "Ge", "Ge", "Ge", "Ge", "Ge", "Ge", "Ge", "Ge", "Ge", "Ge", "Ge", "Ge", "Ge", "Ge", "Ge", "Ge", "Ge", "Ge", "Ge", "Ge", "Ge", "Ge", "Ge", "Al", "As", "Ga", "As", "In", "As", "Ga", "As", "Al", "As", "Ga", "As", "Al", "As", "Ga", "As", "Ga", "As", "Ga", "As", "Ga", "As", "Ga", "As", "Ga", "As", "Al", "As", "Ga", "As", "Ga", "As", "Al", "As", "Ga", "As", "In", "As", "Ga", "As", "Al", "As", "Ga", "As", "Al", "As", "Ga", "As", "Ga", "As", "Ga", "As", "Ga", "As", "Ga", "As", "Ga", "As", "Al", "As", "Ga", "As", "Ga", "As"], "positions_A": [[7.99, 0.03, 1.056], [7.99, 1.497, 3.011], [1.995, 2.912, 3.001], [2.008, 4.279, 0.978], [7.99, 0.082, 5.003], [7.991, 1.497, 6.993], [1.999, 2.908, 7.0], [1.999, 4.318, 5.0], [7.991, 0.082, 8.984], [7.991, 1.497, 10.973], [1.999, 2.91, 11.0], [1.999, 4.32, 8.999], [7.991, 0.099, 12.967], [7.993, 1.429, 15.004], [1.994, 2.845, 14.948], [1.999, 4.333, 12.999], [7.989, 5.676, 1.02], [7.99, 7.156, 2.978], [1.994, 8.575, 2.996], [1.997, 9.919, 0.953], [7.99, 5.732, 4.978], [7.991, 7.142, 6.982], [1.999, 8.555, 6.999], [1.996, 9.97, 5.003], [7.991, 5.732, 8.984], [7.991, 7.142, 10.983], [1.999, 8.557, 11.001], [1.998, 9.968, 8.999], [7.991, 5.749, 12.99], [7.992, 7.088, 15.033], [1.993, 8.506, 14.954], [1.996, 9.984, 12.996], [3.995, 0.029, 1.013], [3.995, 1.501, 2.979], [5.994, 2.912, 3.001], [5.981, 4.279, 0.977], [3.995, 0.081, 4.98], [3.996, 1.493, 6.983], [5.992, 2.908, 7.0], [5.992, 4.318, 5.0], [3.996, 0.082, 8.984], [3.996, 1.495, 10.983], [5.993, 2.91, 11.0], [5.993, 4.32, 8.999], [3.996, 0.093, 12.985], [3.996, 1.441, 15.022], [5.999, 2.844, 14.95], [5.994, 4.332, 12.999], [3.994, 5.685, 1.053], [3.995, 7.17, 2.995], [5.995, 8.575, 2.997], [5.992, 9.918, 0.955], [3.995, 5.734, 4.983], [3.996, 7.142, 6.986], [5.993, 8.555, 6.999], [5.995, 9.97, 5.003], [3.996, 5.732, 8.985], [3.996, 7.144, 10.982], [5.994, 8.557, 11.001], [5.994, 9.968, 8.999], [3.996, 5.745, 12.983], [3.996, 7.106, 15.01], [5.999, 8.505, 14.951], [5.996, 9.984, 12.995], [7.989, -0.044, 16.963], [7.99, 1.417, 18.905], [2.024, 2.767, 18.992], [2.01, 4.2, 16.998], [7.987, -0.069, 21.018], [0.0, 1.411, 23.13], [2.016, 2.77, 23.044], [1.996, 4.154, 21.02], [0.002, 5.612, 17.002], [7.99, 6.973, 19.036], [2.024, 8.355, 18.994], [2.004, 9.836, 17.026], [0.002, 5.573, 21.039], [0.0, 6.976, 23.045], [2.014, 8.374, 23.046], [2.086, 9.723, 21.015], [3.996, -0.021, 16.974], [3.995, 1.32, 19.031], [5.966, 2.768, 18.992], [5.981, 4.202, 16.999], [3.994, 11.219, 21.039], [3.994, 1.328, 23.045], [5.973, 2.771, 23.045], [5.995, 4.156, 21.019], [3.994, 5.629, 16.941], [4.0, 6.929, 19.005], [5.973, 8.357, 18.996], [5.987, 9.834, 17.026], [3.994, 5.561, 21.034], [3.995, 6.954, 23.053], [5.978, 8.375, 23.046], [5.899, 9.72, 21.013], [7.989, -0.072, 25.049], [7.989, 1.408, 26.976], [2.016, 2.771, 27.036], [2.006, 4.179, 25.039], [7.986, -0.077, 29.091], [-0.002, 1.458, 31.183], [2.022, 2.835, 31.13], [1.994, 4.149, 29.058], [0.001, 5.58, 25.054], [7.989, 6.98, 27.064], [2.016, 8.372, 27.032], [1.995, 9.806, 25.038], [0.001, 5.565, 29.067], [-0.001, 7.011, 31.061], [2.012, 8.428, 31.128], [2.083, 9.715, 29.058], [3.994, -0.08, 25.051], [3.994, 1.327, 27.063], [5.972, 2.771, 27.035], [5.983, 4.18, 25.04], [3.993, 11.207, 29.069], [3.993, 1.367, 31.055], [5.965, 2.836, 31.129], [5.995, 4.15, 29.056], [3.993, 5.57, 25.053], [3.998, 6.955, 27.054], [5.979, 8.375, 27.031], [5.994, 9.806, 25.04], [3.993, 5.554, 29.074], [3.995, 6.985, 31.086], [5.978, 8.43, 31.13], [5.899, 9.713, 29.056]]}, "run_times": ["r²SCAN+rVV10 relaxation of a strained layer in VASP, 2 runs (4 to 32 atoms): 65 to 1,314 s each on 16 vCPUs (Intel Xeon).", "r²SCAN and HSE06 levels of a strained layer in VASP, 2 runs (4 to 32 atoms): 246 to 1,402 s each on 16 vCPUs (AMD EPYC, Intel Xeon).", "r²SCAN levels of a strained layer, without and with spin–orbit coupling, in VASP, 2 runs (4 to 32 atoms): 62 to 428 s each on 16 vCPUs (AMD EPYC, Intel Xeon).", "r²SCAN relaxation of the superlattice in VASP (128 atoms): 1,391 s on 60 vCPUs (Intel Xeon)."]}